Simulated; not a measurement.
{"formula": "YNi2Al2", "space_group": "I4/mmm", "property": "Bader charges", "method": {"name": "r²SCAN, with Bader's analysis of the density", "program": "our DFT code", "known_error": "In our tests on over 100 crystals, our DFT code's and VASP's mean charges of an element differed by 0.01 e in the median, and by about 0.3 e at most, in perchlorates, where our DFT code's match a calculation with all the electrons."}, "notes": ["A Bader charge is not an oxidation state: in a salt it's usually smaller, and in an alloy it also counts how the atoms share the space.", "Our own script averages the atoms' charges, and gives any maximum of the density on a bond between two like atoms of a non-metal or metalloid to those atoms.", "Electrons between the atoms, as in an electride, count as an atom's unless the density has a maximum there."], "structure": {"cell": {"a": 3.978, "c": 10.195}, "sites": [["Y", "2a", 0, 0, 0], ["Ni", "4e", 0, 0, 0.3856], ["Al", "4d", 0, 0.5, 0.25]], "relaxed_in": "r²SCAN", "starting_structure": "a calculated one from the Open Quantum Materials Database"}, "values": {"mean_charges_e": {"Y": 1.72, "Ni": -2.28, "Al": 1.42}, "mean_basin_volumes_Å3": {"Y": 15.2, "Ni": 23.6, "Al": 9.1}}, "ground_state": {"method": "r²SCAN", "program": "our DFT code", "energy_above_hull_meV_per_atom": 46, "magnetic_order": "none"}, "run_times": {"this_property": ["Our DFT code, r²SCAN single point with Bader charges (5 atoms, 1,125 k-points): 11 s on 4 vCPUs (AMD EPYC)."]}}